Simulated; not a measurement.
{"formula": "C2H9N5O7", "space_group": "P-1", "property": "electric field gradients and quadrupole couplings", "method": {"name": "r²SCAN+rVV10", "program": "dft", "known_error": "In our tests on 74 crystals, 83 quadrupole couplings of various elements lay typically 10% from the measured ones, and within 25% four times in five, though small ones can be far off."}, "notes": ["The gradients are for atoms at rest. Vzz is the tensor's principal value of largest size. A coupling is the size of eQVzz/h, for the isotope's tabulated quadrupole moment Q (Stone, IAEA, INDC(NDS)-0833, 2021). A site's number counts its element's sites in the structure's order.", "Our tests had no ²H, and no ¹⁴N in a molecule. Where water or a CH₃, NH₃ or NH₄ group turns, a measured coupling is an average, and can be far smaller.", "The remaining notes are on the crystal's structure and ground state.", "In a crystal of molecules, the gap in r²SCAN+rVV10 was typically 35 to 45% narrower than by G₀W₀ in our tests."], "caution": "Some of these results are doubtful; see the notes after them.", "values": {"sites": {"C1": {"Vzz_1e21_V_per_m2": -3.49, "asymmetry": 0.93}, "C2": {"Vzz_1e21_V_per_m2": 2.19, "asymmetry": 0.68}, "H1": {"Vzz_1e21_V_per_m2": 2.7, "asymmetry": 0.07, "isotope": "2H", "quadrupole_coupling_size_MHz": 0.186, "highest_NQR_line_MHz": 0.143}, "H2": {"Vzz_1e21_V_per_m2": 2.3, "asymmetry": 0.13, "isotope": "2H", "quadrupole_coupling_size_MHz": 0.159, "highest_NQR_line_MHz": 0.124}, "H3": {"Vzz_1e21_V_per_m2": 2.84, "asymmetry": 0.09, "isotope": "2H", "quadrupole_coupling_size_MHz": 0.196, "highest_NQR_line_MHz": 0.151}, "H4": {"Vzz_1e21_V_per_m2": 3.03, "asymmetry": 0.08, "isotope": "2H", "quadrupole_coupling_size_MHz": 0.209, "highest_NQR_line_MHz": 0.161}, "H5": {"Vzz_1e21_V_per_m2": 0.44, "asymmetry": 0.92, "isotope": "2H", "quadrupole_coupling_size_MHz": 0.031, "highest_NQR_line_MHz": 0.03}, "H6": {"Vzz_1e21_V_per_m2": 2.87, "asymmetry": 0.07, "isotope": "2H", "quadrupole_coupling_size_MHz": 0.199, "highest_NQR_line_MHz": 0.152}, "H7": {"Vzz_1e21_V_per_m2": 3.1, "asymmetry": 0.07, "isotope": "2H", "quadrupole_coupling_size_MHz": 0.214, "highest_NQR_line_MHz": 0.164}, "H8": {"Vzz_1e21_V_per_m2": 2.52, "asymmetry": 0.23, "isotope": "2H", "quadrupole_coupling_size_MHz": 0.174, "highest_NQR_line_MHz": 0.141}, "H9": {"Vzz_1e21_V_per_m2": 2.11, "asymmetry": 0.1, "isotope": "2H", "quadrupole_coupling_size_MHz": 0.146, "highest_NQR_line_MHz": 0.113}, "O1": {"Vzz_1e21_V_per_m2": 28.7, "asymmetry": 0.31, "isotope": "17O", "quadrupole_coupling_size_MHz": 17.8, "highest_NQR_line_MHz": 5.24}, "O2": {"Vzz_1e21_V_per_m2": 21.1, "asymmetry": 0.97, "isotope": "17O", "quadrupole_coupling_size_MHz": 13.0, "highest_NQR_line_MHz": 3.47}, "O3": {"Vzz_1e21_V_per_m2": 20.1, "asymmetry": 0.58, "isotope": "17O", "quadrupole_coupling_size_MHz": 12.5, "highest_NQR_line_MHz": 3.53}, "O4": {"Vzz_1e21_V_per_m2": 20.6, "asymmetry": 0.99, "isotope": "17O", "quadrupole_coupling_size_MHz": 12.7, "highest_NQR_line_MHz": 3.38}, "O5": {"Vzz_1e21_V_per_m2": -21.4, "asymmetry": 0.91, "isotope": "17O", "quadrupole_coupling_size_MHz": 13.3, "highest_NQR_line_MHz": 3.56}, "O6": {"Vzz_1e21_V_per_m2": 27.7, "asymmetry": 0.44, "isotope": "17O", "quadrupole_coupling_size_MHz": 17.1, "highest_NQR_line_MHz": 4.96}, "O7": {"Vzz_1e21_V_per_m2": 21.0, "asymmetry": 0.9, "isotope": "17O", "quadrupole_coupling_size_MHz": 13.0, "highest_NQR_line_MHz": 3.5}, "N1": {"Vzz_1e21_V_per_m2": 7.79, "asymmetry": 0.14, "Vzz_axis": "towards a neighbouring O", "isotope": "14N", "quadrupole_coupling_size_MHz": 3.85, "highest_NQR_line_MHz": 3.02}, "N2": {"Vzz_1e21_V_per_m2": 1.57, "asymmetry": 0.56, "Vzz_axis": "at 31° to its shortest bond (to O)", "isotope": "14N", "quadrupole_coupling_size_MHz": 0.775, "highest_NQR_line_MHz": 0.691}, "N3": {"Vzz_1e21_V_per_m2": 1.97, "asymmetry": 0.14, "Vzz_axis": "at 31° to its shortest bond (to O)", "isotope": "14N", "quadrupole_coupling_size_MHz": 0.972, "highest_NQR_line_MHz": 0.763}, "N4": {"Vzz_1e21_V_per_m2": -10.3, "asymmetry": 0.82, "Vzz_axis": "at 33° to its shortest bond (to C)", "isotope": "14N", "quadrupole_coupling_size_MHz": 5.07, "highest_NQR_line_MHz": 4.84}, "N5": {"Vzz_1e21_V_per_m2": 7.08, "asymmetry": 0.24, "Vzz_axis": "towards a neighbouring O", "isotope": "14N", "quadrupole_coupling_size_MHz": 3.5, "highest_NQR_line_MHz": 2.83}}}, "structure": {"cell": {"a": 3.586, "b": 8.983, "c": 12.519, "alpha": 109.01, "beta": 96.31, "gamma": 96.78}, "sites": [["C", "2i", 0.0566, 0.313, 0.1879], ["C", "2i", 0.1114, 0.2852, 0.0715], ["H", "2i", 0.0275, 0.8302, 0.989], ["H", "2i", 0.1499, 0.7936, 0.4861], ["H", "2i", 0.1494, 0.3146, 0.4611], ["H", "2i", 0.1833, 0.7726, 0.1857], ["H", "2i", 0.2097, 0.0299, 0.4166], ["H", "2i", 0.2391, 0.3302, 0.5994], ["H", "2i", 0.3166, 0.9662, 0.2132], ["H", "2i", 0.4431, 0.4247, 0.9091], ["H", "2i", 0.4274, 0.1227, 0.7152], ["O", "2i", 0.0488, 0.9067, 0.3306], ["O", "2i", 0.1826, 0.4699, 0.3799], ["O", "2i", 0.3006, 0.3286, 0.9194], ["O", "2i", 0.2713, 0.9395, 0.8729], ["O", "2i", 0.2972, 0.7883, 0.7001], ["O", "2i", 0.3589, 0.133, 0.4952], ["O", "2i", 0.4209, 0.5561, 0.2551], ["N", "2i", 0.1335, 0.2537, 0.5177], ["N", "2i", 0.1773, 0.8091, 0.7922], ["N", "2i", 0.2194, 0.45, 0.2786], ["N", "2i", 0.3026, 0.3859, 0.0371], ["N", "2i", 0.2939, 0.8789, 0.2494]], "relaxed_in": "r²SCAN+rVV10", "starting_structure": "a measured one from the Crystallography Open Database"}, "ground_state": {"method": "r²SCAN+rVV10", "program": "dft", "energy_above_hull_meV_per_atom": 591, "magnetic_order": "none"}, "notes_on_the_results": {"notes": ["By Löwdin's projections, N1's p orbital along the axis of Vzz holds 1.03 electrons, and the two across it 1.42 each on average; N4's p orbital along the axis of Vzz holds 1.49 electrons, and the two across it 1.07 each on average; N5's p orbital along the axis of Vzz holds 1.04 electrons, and the two across it 1.41 each on average. These counts move charge from anions to cations, so they compare only between sites with like neighbours, and to about 0.03 electron. In our tests such counts followed large changes of a gradient, but not always those of about 10%.", "Where the asymmetry is near 1, Vzz's sign and axis say little.", "The remaining notes are on the crystal's structure and ground state.", "Its volume ends 5% smaller than in the measured structure from which it began. The calculation leaves out thermal and zero-point expansion."]}, "run_times": {"this_property": ["r²SCAN+rVV10 single point with electric field gradients (46 atoms, 132 k-points): 18 s on 16 vCPUs (AMD EPYC).", "r²SCAN+rVV10 single point (46 atoms, 132 k-points): 34 s on 16 vCPUs (AMD EPYC).", "Together these used 14 vCPU-minutes."]}}